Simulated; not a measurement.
{"formula": "La4NiPd3", "space_group": "Pmm2", "property": "electric field gradients and quadrupole couplings", "method": {"name": "r²SCAN", "program": "our DFT code", "known_error": "In our tests on 74 crystals, 83 quadrupole couplings of various elements lay typically 10% from the measured ones, and within 25% four times in five, though small ones can be far off."}, "notes": ["The gradients are for atoms at rest. Vzz is the tensor's principal value of largest size. A coupling is the size of eQVzz/h, for the isotope's tabulated quadrupole moment Q (Stone, IAEA, INDC(NDS)-0833, 2021). A site's number counts its element's sites in the structure's order.", "The gradient at Ni is less sure than the known error says. In our repeats of gradients over 0.3 × 10²¹ V/m² that passed our other checks, our DFT code's and VASP's sizes differed by over a quarter at 17 of 48 sites of Ni and 12 of 44 of Ir, against 4% of all others."], "caution": "Some of these results are doubtful; see the notes after them.", "structure": {"cell": {"a": 3.944, "b": 4.613, "c": 10.956}, "sites": [["La", "1a", 0, 0, 0], ["La", "1b", 0, 0.5, 0.2784], ["La", "1c", 0.5, 0, 0.518], ["La", "1d", 0.5, 0.5, 0.7795], ["Ni", "1a", 0, 0, 0.7301], ["Pd", "1b", 0, 0.5, 0.5634], ["Pd", "1c", 0.5, 0, 0.2311], ["Pd", "1d", 0.5, 0.5, 0.0567]], "relaxed_in": "r²SCAN", "starting_structure": "a calculated one from the Alexandria database"}, "values": {"sites": {"La1": {"Vzz_1e21_V_per_m2": 3.43, "asymmetry": 0.92, "Vzz_axis": "along c (towards a neighbouring Ni)", "isotope": "139La", "quadrupole_coupling_size_MHz": 17.1, "highest_NQR_line_MHz": 3.33}, "La2": {"Vzz_1e21_V_per_m2": -3.24, "asymmetry": 0.03, "Vzz_axis": "along b", "isotope": "139La", "quadrupole_coupling_size_MHz": 16.1, "highest_NQR_line_MHz": 3.45}, "La3": {"Vzz_1e21_V_per_m2": -3.44, "asymmetry": 0.89, "Vzz_axis": "along b", "isotope": "139La", "quadrupole_coupling_size_MHz": 17.1, "highest_NQR_line_MHz": 3.36}, "La4": {"Vzz_1e21_V_per_m2": 3.79, "asymmetry": 0.34, "Vzz_axis": "along c (towards a neighbouring Pd)", "isotope": "139La", "quadrupole_coupling_size_MHz": 18.9, "highest_NQR_line_MHz": 3.99}, "Ni": {"Vzz_1e21_V_per_m2": -2.65, "asymmetry": 0.26, "isotope": "61Ni", "quadrupole_coupling_size_MHz": 10.4, "highest_NQR_line_MHz": 5.25}, "Pd1": {"Vzz_1e21_V_per_m2": 6.57, "asymmetry": 0.68, "isotope": "105Pd", "quadrupole_coupling_size_MHz": 105, "highest_NQR_line_MHz": 29.2}, "Pd2": {"Vzz_1e21_V_per_m2": 5.49, "asymmetry": 0.09, "isotope": "105Pd", "quadrupole_coupling_size_MHz": 87.6, "highest_NQR_line_MHz": 26.3}, "Pd3": {"Vzz_1e21_V_per_m2": -6.06, "asymmetry": 0.42, "isotope": "105Pd", "quadrupole_coupling_size_MHz": 96.7, "highest_NQR_line_MHz": 28.1}}}, "ground_state": {"method": "r²SCAN", "program": "our DFT code", "energy_above_hull_meV_per_atom": 10, "magnetic_order": "none"}, "notes_on_the_results": {"notes": ["The gradient at Pd1, Pd2 and Pd3 is what is left of large parts that cancel. In our repeats of gradients over 0.3 × 10²¹ V/m² that passed our other checks, our DFT code's and VASP's sizes differed by over a quarter at 3 of 36 sites of Pd and 12 of 55 of Pt.", "At Ni, Pd1, Pd2 and Pd3, a coarser mesh of k-points may change the gradient by up to a quarter, or by 0.04 × 10²¹ V/m² where it is small.", "Where the asymmetry is near 1, Vzz's sign and axis say little."]}, "run_times": {"this_property": ["Our DFT code, r²SCAN single point with electric field gradients, 2 runs (8 atoms): 22 s (960 k-points) and 43 s (1,950 k-points) on 16 vCPUs (AMD EPYC)."]}}